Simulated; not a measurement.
{"formula": "PdSe2", "space_group": "C2/c", "property": "phonon spectrum", "method": {"name": "harmonic phonons by finite displacements in r²SCAN", "program": "The DFT code for the forces and phonopy 4.13 for the interpolation, with our own scripts for the force constants and sums", "known_error": "In our tests of r²SCAN on insulators without moments, the highest optical frequency at Γ, without any longitudinal shift, was typically 1.3% from the measured one (91 crystals) and the entropy at 298 K 1.2% (62), with nine in ten within about 6 and 4%, but one soft polar mode was 30% too low."}, "notes": ["The force constants are from frozen waves at 6 distinct wavevectors, on a superlattice that is at least 8 Å across.", "On a superlattice under 10 Å across the displacements may be off by 5% or more, since it has few of the long waves on which they rest.", "The sums over the modes are given whether or not the crystal survives to each temperature, and leave out anharmonicity and thermal expansion.", "An instability between the calculated wavevectors could be missed, as could a weak one to a uniform strain.", "The Debye temperature is that of a Debye spectrum with the same mean frequency, and can lie far from the usual one, which rests on the sound waves.", "The dispersion's lines are in the reciprocal axes of the conventional cell, and run from Γ up to the wave that doubles the primitive cell. A point with * is interpolated, which is least sure for the lowest branches, and can make a real mode imaginary. On a superlattice under 10 Å across, a low mode with * can be off by half or more, as one was in our test of HfVGe. Without the LO–TO splitting, its longitudinal modes may be too low at ζ = 0, and any interpolated point is less sure.", "Wavevectors q are in the reciprocal axes of the conventional cell."], "caution": "Some of these results are doubtful; see the notes after them.", "structure": {"cell": {"a": 10.95, "b": 4.184, "c": 6.712, "beta": 124.91}, "sites": [["Pd", "4c", 0.25, 0.25, 0], ["Se", "8f", 0.109, 0.1623, 0.556]], "relaxed_in": "r²SCAN", "starting_structure": "a calculated one from the Open Quantum Materials Database"}, "values": {"has_imaginary_modes": false, "highest_frequency_cm-1": 249, "optical_frequencies_at_gamma_cm-1": [95, 96, 111, 118, 139, 154, 159, 185, 192, 208, 210, 213, 217, 224, 231], "frequencies_at_zone_boundary_cm-1": {"q = (1/2, 1/2, 0)": [50, 74, 79, 94, 103, 103, 113, 122, 168, 169, 186, 188, 196, 217, 219, 221, 226, 239], "q = (0, 0, 1/2)": [53, 53, 65, 65, 108, 108, 114, 114, 170, 170, 178, 178, 203, 203, 217, 217, 239, 239], "q = (1, 0, 1/2)": [62, 62, 77, 77, 106, 106, 128, 128, 166, 166, 182, 182, 214, 214, 219, 219, 229, 229], "q = (1, 0, 0)": [64, 70, 74, 87, 103, 123, 133, 143, 145, 160, 168, 191, 198, 208, 220, 223, 228, 249], "q = (1/2, 1/2, 1/2)": [66, 74, 74, 83, 101, 105, 114, 141, 152, 157, 180, 189, 207, 212, 218, 223, 232, 241]}, "dispersion_cm-1": {"(ζ, 0, 0)": {"ζ = 0": [0, 0, 0, 95, 96, 111, 118, 139, 154, 159, 185, 192, 208, 210, 213, 217, 224, 231], "ζ = 1/4*": [20, 25, 38, 95, 100, 107, 115, 139, 157, 159, 182, 193, 207, 209, 213, 219, 224, 234], "ζ = 1/2*": [39, 47, 70, 93, 104, 106, 114, 139, 153, 167, 174, 192, 203, 207, 217, 221, 225, 241], "ζ = 3/4*": [55, 63, 77, 95, 102, 110, 127, 141, 148, 165, 170, 192, 198, 208, 219, 223, 227, 247], "ζ = 1": [64, 70, 74, 87, 103, 123, 133, 143, 145, 160, 168, 191, 198, 208, 220, 223, 228, 249]}, "(0, ζ, 0)": {"ζ = 0": [0, 0, 0, 95, 96, 111, 118, 139, 154, 159, 185, 192, 208, 210, 213, 217, 224, 231], "ζ = 1/4*": [39, 43, 51, 97, 99, 110, 114, 126, 158, 164, 179, 199, 203, 213, 215, 222, 224, 230], "ζ = 1/2*": [65, 73, 81, 91, 96, 103, 110, 119, 168, 170, 183, 190, 208, 208, 218, 223, 229, 235], "ζ = 3/4*": [64, 73, 80, 82, 108, 112, 117, 125, 158, 172, 180, 193, 199, 207, 221, 223, 227, 245], "ζ = 1": [64, 70, 74, 87, 103, 123, 133, 143, 145, 160, 168, 191, 198, 208, 220, 223, 228, 249]}, "(0, 0, ζ)": {"ζ = 0": [0, 0, 0, 95, 96, 111, 118, 139, 154, 159, 185, 192, 208, 210, 213, 217, 224, 231], "ζ = 1/8*": [16, 17, 35, 92, 93, 110, 117, 135, 157, 160, 184, 193, 203, 210, 218, 218, 223, 232], "ζ = 1/4*": [30, 33, 64, 84, 89, 110, 115, 126, 163, 163, 181, 192, 201, 205, 219, 219, 228, 236], "ζ = 3/8*": [42, 48, 66, 79, 95, 111, 113, 119, 166, 169, 176, 186, 202, 203, 216, 219, 235, 238], "ζ = 1/2": [53, 53, 65, 65, 108, 108, 114, 114, 170, 170, 178, 178, 203, 203, 217, 217, 239, 239]}}, "density_of_states": {"bin_width_cm-1": 20, "percent_of_modes": [0, 1, 4, 10, 9, 15, 5, 4, 10, 10, 15, 15, 2]}, "mean_frequency_cm-1": 152, "mean_frequency_by_element_cm-1": {"Pd": 145, "Se": 156}, "debye_temperature_of_the_mean_frequency_K": 292, "widest_gap_cm-1": 0, "zero_point_energy_meV_per_atom": 28.4, "vibrational_free_energy_meV_per_atom": {"50 K": 28, "100 K": 23, "200 K": 2, "298 K": -29, "600 K": -171, "1000 K": -418}, "vibrational_entropy_J_per_K_mol_atoms": {"50 K": 4.1, "100 K": 12.7, "200 K": 26.5, "298 K": 35.8, "600 K": 52.7, "1000 K": 65.4}, "isochoric_heat_capacity_J_per_K_mol_atoms": {"50 K": 8.0, "100 K": 16.8, "200 K": 22.3, "298 K": 23.7, "600 K": 24.6, "1000 K": 24.8}, "isochoric_specific_heat_at_298_K_J_per_g_K": 0.269, "mean_on_site_force_constant_N_per_m": {"Pd": 158, "Se": 129}, "rms_displacement_along_one_axis_at_298_K_Å": {"Pd": 0.088, "Se": 0.092}, "rms_displacement_along_one_axis_at_0_K_Å": {"Pd": 0.038, "Se": 0.041}, "rms_displacement_by_axis_at_298_K_Å": {"Pd": {"a": 0.085, "b": 0.099, "c": 0.08}, "Se": {"a": 0.091, "b": 0.103, "c": 0.085}}}, "measured": ["Measured on PdSe2 (orthorhombic puckered pentagonal layered, Pbca): highest zone-centre phonon 271.5 cm⁻¹ (300 K, Raman)."], "ground_state": {"method": "r²SCAN", "program": "dft", "energy_above_hull_meV_per_atom": 0, "magnetic_order": "none"}, "notes_on_the_results": {"notes": ["With so small a gap the electrons are smeared by 0.15 eV, as a metal's are, which can put some of them across it.", "The band gap in r²SCAN is too small for Born charges, so the LO–TO splitting is left out near Γ, and the top of each band of modes may be too low. So may the highest frequency, and any gap between the bands may be too wide or not be real.", "The zone's boundary is listed only where a wave doubles the cell. The softest mode there has 70% of its kinetic energy on Se and 30% on Pd.", "The spectrum has no gap wider than 6 cm⁻¹.", "The remaining notes are on the crystal's structure and ground state.", "In r²SCAN, a gap as narrow as this crystal's is often half the real one, or less."]}, "run_times": {"this_property": ["r²SCAN single point (6 atoms, 768 k-points): 18 s on 4 vCPUs (AMD EPYC).", "r²SCAN single point, 51 runs: from 18 s (6 atoms, 768 k-points) to 1.8 min (12 atoms, 384 k-points) on 16 vCPUs, summing to 44 min.", "phonopy, phonon spectrum and thermal properties from given force constants (6 atoms): 3 s on 4 vCPUs (AMD EPYC).", "phonopy, phonon density of states from given force constants (6 atoms): 2 s on 4 vCPUs (AMD EPYC).", "phonopy, phonon dispersion from given force constants (6 atoms): 2 s on 4 vCPUs (AMD EPYC).", "Together these used 12 vCPU-hours."]}}